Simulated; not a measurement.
{"formula": "MgB2", "space_group": "P6/mmm", "property": "relaxed structure and ground state", "method": {"name": "RPBE", "program": "dft", "in_general": "The crystal is relaxed with density functional theory in a plane-wave PAW code, using RPBE, a GGA functional, with spin. DFT starts from a learned potential's guess (PET-MAD or PET-OMat) where that lies near the starting structure, and from the starting structure too where the guess goes far. A few collinear magnetic orders are tried wherever a moment survives, and the relaxation keeps the starting symmetry unless such an order lowers it. All this is at 0 K, for perfectly ordered crystals, without zero-point energy, spin–orbit coupling, a Hubbard U or long-range dispersion forces."}, "values": {"volume_Å3_per_atom": 9.84, "density_g_per_cm3": 2.58, "formation_energy_eV_per_atom": -0.122, "band_gap_eV": 0.0, "magnetic_order": "none"}, "structure": {"cell": {"a": 3.096, "c": 3.557}, "sites": [["Mg", "1a", 0, 0, 0], ["B", "2d", "1/3", "2/3", 0.5]], "relaxed_in": "RPBE", "starting_structure": "a measured one from the Crystallography Open Database", "before_relaxation": {"space_group": "P6/mmm", "cell": {"a": 3.085, "c": 3.523}, "sites": [["Mg", "1a", 0, 0, 0], ["B", "2d", "1/3", "2/3", 0.5]]}}, "measured": ["Measured at an unlisted temperature: a = 3.085 Å and c = 3.523 Å (J. Appl. Chem. USSR, engl. trans. 44, 970, 1971; COD 1000026). The relaxed volume is 1.7% larger."], "notes_on_the_results": {"notes": ["Relaxed MgB₂: space group P6/mmm, 3 atoms in the primitive cell, 9.84 Å³ per atom, 2.58 g/cm³", "Neighbours: Mg has 12 B at 2.52 Å and 6 Mg at 3.10 Å. B has 3 B at 1.79 Å and 6 Mg at 2.52 Å.", "Formation energy: −0.122 eV per atom, from hcp Mg (space group P6_3/mmc) and α-rhombohedral B (space group R-3m).", "Magnetism: no moments survive from a start with parallel spins.", "Band gap (RPBE): none, so it is a metal. The density of states at the Fermi level, averaged over about 0.1 eV, is 0.24 per eV per atom."]}, "run_times": {"this_calculation": ["RPBE single point, 3 runs (3 atoms): from 1 s (1,210 k-points, spin-polarised, light settings) to 3 s (448 k-points, spin-polarised) on 4 vCPUs (Intel Xeon), summing to 5 s.", "RPBE relaxation, 2 runs (3 atoms): 3 s (1,584 k-points, 6 steps) and 10 s (8,379 k-points, 5 steps) on 4 vCPUs (Intel Xeon).", "RPBE single point with band energies (3 atoms, 1,859 k-points, bands at 492 k-points): 2 s on 4 vCPUs (Intel Xeon).", "Together these used 80 vCPU-seconds."]}}